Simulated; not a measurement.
{"formula": "FeRh3Ga4", "space_group": "P4/mmm", "property": "altermagnetism and spin splitting", "method": {"name": "r²SCAN", "program": "dft", "known_error": "Its classing of a given order agreed with a second analysis for all 137 antiferromagnets in our tests, so it is as sure as the calculated order and structure."}, "notes": ["These values belong to the calculated collinear order, which may well not be the real one, and another order would have others.", "In the calculated order, spins are opposed in half of the Fe–Fe pairs at 2.96 Å and in all at 4.19 Å. The real crystal's pattern can be another.", "The remaining notes are on the crystal's structure and ground state.", "r²SCAN puts the magnetic metals Cr, Fe and Co too low in energy beside many of their compounds, so one that has been made can seem unstable, most of all where that element is among its competing phases.", "r²SCAN can give a metal moments that are too large, or that the real one lacks, and can choose the wrong order."], "caution": "The crystal's structure or ground state is in some doubt; see the notes after the results.", "structure": {"cell": {"a": 2.965, "c": 12.155}, "sites": [["Fe", "1a", 0, 0, 0], ["Rh", "1b", 0, 0, 0.5], ["Rh", "2g", 0, 0, 0.2499], ["Ga", "2h", 0.5, 0.5, 0.1217], ["Ga", "2h", 0.5, 0.5, 0.3736]], "relaxed_in": "r²SCAN", "starting_structure": "a calculated one from the Alexandria database"}, "values": {"is_altermagnet": false, "largest_spin_moment_within_a_sphere_μB": 2.45}, "ground_state": {"method": "r²SCAN", "program": "dft", "energy_above_hull_meV_per_atom": 55, "magnetic_order": "antiferromagnetic"}, "notes_on_the_results": {"notes": ["It isn't an altermagnet, since a translation takes one spin's atoms to the other's, which makes the two spins' bands the same at every k-point. None of the orders that were searched is one.", "The remaining notes are on the crystal's structure and ground state.", "In its magnetic order, a distortion strains the crystal by up to 0.6%, which is averaged out in the structure that is given."]}}